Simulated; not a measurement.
{"subject": "Diffusion of one Ru adatom on Co(0001) with Ir in a quarter of its top layer", "series": ["Adatoms on Co(0001) with Ir in a quarter of its top layer, in which the adatom changes", "Ru adatoms on Co(0001), with a solute in a quarter of its top layer, in which the solute changes"], "substrate": "The cell has Co₆₀Ir₄ and one adatom, in 10.06 × 10.06 Å at 60°, and is 22.0 Å high. It was cut from the hcp crystal (a = 2.516 Å in RPBE, and r²SCAN+rVV10's c/a of 1.626), with close-packed rows along x, and its lowest 32 atoms are held. The added element's arrangement is a chosen model, p(2×2), and wasn't compared with others, such as mixed, clustered or misfitted ones. In RPBE the slab's moments of over 0.3 μB are all parallel. The clean slab was relaxed in each semilocal method, also from one random shake, which found nothing lower by over 0.02 eV. No other reconstruction was tried, whatever the real face does.", "method": {"RPBE": "Plane-wave PAW in the DFT code, with a cutoff of 420 eV (the middle of a smooth one), 3 × 3 k-points centred on Γ, Gaussian smearing of 0.15 eV extrapolated to zero, and a dipole correction. Spin is collinear, with a free moment. Each site and saddle is converged to 0.03 eV/Å on DFT's own forces, and each saddle's DFT curvature along its path is negative or nearly zero, unless a doubt says otherwise. Forces had an SCF tolerance of 1e-6 eV an atom, which is looser than the default. Each energy had the default, and the program's search for lower electronic states. In a magnetic slab that search keeps the order of the slab's moments.", "r²SCAN+rVV10": "Converged in the same way at its own lattice constant (-2.1%), with a cutoff of 570 eV. Its points began at RPBE's, and it had no search of its own for other sites or paths.", "search": "The learned potential PET-OMat-S v1.0.0, corrected to this case's 14 RPBE points, proposed the structures. From 10 unlike places it found 3 sites and traced 1 path between sites, and 5 exchanges with one surface atom, of which DFT followed the lowest if it came within about 0.6 eV of the hops. Every energy here is DFT's, but which sites a saddle joins, and the stability of each point in other directions, rest on that corrected potential. An exchange that DFT didn't follow can still end far below the adatom's lowest site.", "left_out": "The energies have no zero-point or thermal part, and no spin–orbit coupling. The cell is neutral, and the surface has no defects but those named."}, "known_errors": ["No measurement on a strained, capped, alloyed or partly covered metal was compared. Against 87 measured barriers on flat faces, mostly of metals, r²SCAN+rVV10's median error is 26% (0.08 eV), more often too high than too low, which misses our mark of 20%. Between cases that share an adatom or a substrate and differ by over 0.1 eV, it has the right order in 169 of 186 pairs, with a mean error of 47% of the mean difference. The measurements have errors too, and those of different laboratories sometimes differ severalfold. On the 67 that all three have, the median errors are 25% in r²SCAN+rVV10, 26% in PBEsol and 19% in RPBE.", "Against 26 measured adsorption energies of metal atoms, nearly all on metals, r²SCAN+rVV10's median error is 26% (0.53 eV; always guessing the measured median gives 15%), and it binds too strongly in 21. That misses our mark of 10%.", "A harder search from other starts, begun on another potential, was made for 24 random cases of this sort. It changed none of 31 barriers by over 0.03 eV, and 2 more had a value in only one of the searches. Rearranged structures are only met by chance, and it met one over 0.1 eV below the usual search's lowest in 1 of those cases. In one its lowest site was 1.6 eV (20%) higher.", "In 15 random cases on flat metals, two more layers with a finer k-mesh and more vacuum changed barriers by a mean of 0.01 eV (2% of their mean size) and at most 0.03 eV, and adsorption energies by a mean of 0.04 eV (1% or less of their mean size) and at most 0.14 eV. In 1 case the larger cell gave no barrier. In one more the two cells' lowest sites were unlike structures, 2.8 eV apart.", "In 11 random cases on flat metals, a wider cell changed barriers by a mean of 0.01 eV (3% of their mean size) and at most 0.07 eV, and adsorption energies by a mean of 0.04 eV (1% of their mean size) and at most 0.11 eV. In one more the two cells' lowest sites were unlike structures, 1.1 eV apart."], "meanings": "An adsorption energy is from the clean slab and the free atom, and is negative where the atom binds. A barrier for hopping is the highest saddle on the lowest route that was found from the adatom's lowest site to a copy of it, less that site's energy. A structure counts as rearranged, and not as a site, if an atom of the slab has left its place, or if the adatom lies over 2 Å below where it would touch the slab from above (by covalent radii).", "energies_eV": {"barrier for hopping, in the easiest direction": {"RPBE": 0.337, "r²SCAN+rVV10": 0.405}, "adsorption energy": {"RPBE": -4.112, "r²SCAN+rVV10": -4.905}}, "rates_per_second": {"about": "At 25, 100, 250 and 400 °C, for crossing one copy of that saddle from the site that its barrier counts from, by transition-state theory with no tunnelling or recrossing. Every method takes RPBE's prefactors, which treat the adatom alone, on a held slab, as a quantum harmonic oscillator. The prefactors haven't been checked against measurements, and an error of 0.1 eV in a barrier changes a rate 49-fold at 25 °C and 5.6-fold at 400 °C.", "hopping, in the easiest direction": {"prefactor": "1.8e12, 1.8e12, 1.8e12, 1.8e12 (from vibrations of 2.5, 2.5 and 5.5 THz at the site, and 3.5 and 5.6 THz across the saddle)", "RPBE": "3.6e6, 5.0e7, 1.0e9, 5.3e9", "r²SCAN+rVV10": "2.5e5, 6.0e6, 2.2e8, 1.6e9"}}, "routes_in_RPBE": {"barrier for hopping, in the easiest direction": "Routes of this height span the whole plane. On the corrected potential one of them has 2 moves, of 2.5 and 2.6 Å, and advances by (2.5, 4.4) Å."}, "sites_and_saddles_in_RPBE": {"lowest site": {"place": "an hcp hollow (above an atom of the second layer)", "nearest_neighbours_A": "3 Co at 2.37", "height_over_the_clean_slab's_outermost_atom_A": 1.74, "most_displaced_atom_of_the_slab": "Co, by 0.09 Å", "adatom's_Bader_charge_e": 0.01, "adatom's_Hirshfeld_moment_muB_along_the_top_layer's": 2.14, "change_in_the_work_function_eV": -0.5, "atoms_around_the_adatom_A": "Ru 0.00 0.00 0.00; Co -1.33 -0.77 -1.81; Co 0.01 1.54 -1.80; Co 1.34 -0.77 -1.80; Ir -2.50 1.45 -1.70; Ir 0.01 -2.90 -1.70; Ir 2.52 1.45 -1.70; Co 0.01 0.00 -3.79"}, "saddle of the hop": {"energy_over_the_lowest_site_eV": 0.337, "place": "0.3 Å from a bridge", "nearest_neighbours_A": "1 Co at 2.29, 1 Ir at 2.44", "height_over_the_clean_slab's_outermost_atom_A": 1.87, "most_displaced_atom_of_the_slab": "Co, by 0.14 Å", "adatom's_Bader_charge_e": 0.05, "adatom's_Hirshfeld_moment_muB_along_the_top_layer's": 2.01, "change_in_the_work_function_eV": -0.58, "adatom's_rough_share_of_the_motion_along_the_path": 0.92, "atoms_around_the_adatom_A": "Ru 0.00 0.00 0.00; Co 0.46 -0.95 -2.03; Ir -0.87 1.37 -1.83; Co 1.67 1.27 -1.80; Co -2.07 -0.88 -1.82; Co 2.95 -0.89 -1.92; Co -0.83 -3.07 -1.93; Ir 1.69 -3.08 -1.87; Co 0.43 3.49 -1.94; Co -0.85 -0.15 -3.93; Co -3.36 1.30 -1.95"}, "other site 1": {"energy_over_the_lowest_site_eV": 0.083, "place": "0.3 Å from a bridge", "nearest_neighbours_A": "2 Co at 2.35, 1 Ir at 2.54", "height_over_the_clean_slab's_outermost_atom_A": 1.81, "most_displaced_atom_of_the_slab": "Ir, by 0.11 Å", "adatom's_Bader_charge_e": 0.03, "adatom's_Hirshfeld_moment_muB_along_the_top_layer's": 2.02, "change_in_the_work_function_eV": -0.54, "atoms_around_the_adatom_A": "Ru 0.00 0.00 0.00; Co -0.96 -0.99 -1.90; Co 0.38 1.33 -1.89; Ir 1.63 -0.94 -1.70; Co -2.14 1.24 -1.80; Co 0.35 -3.11 -1.88; Co 2.87 1.26 -1.88; Co 0.36 -0.20 -3.87; Ir -3.44 -0.93 -1.81; Ir -0.91 3.45 -1.81"}}, "clean_surface": {"work_function_eV": {"RPBE": 4.95, "r²SCAN+rVV10": 5.29}, "top_layer's_d_band_centre_from_the_Fermi_level_eV": {"RPBE": {"Co": -1.43, "Ir": -2.1}}, "largest_Hirshfeld_moment_of_an_atom_muB": {"RPBE": 1.79, "r²SCAN+rVV10": 1.85}}, "free_atom": {"moment_muB": {"RPBE": 4.0, "r²SCAN+rVV10": 4.0}}, "run_times": ["r²SCAN+rVV10 relaxation of a bulk metal in the DFT code (2 atoms): 14 s on 8 vCPUs (AMD EPYC).", "r²SCAN+rVV10 relaxation of a clean slab (64 atoms): 381 s on 16 vCPUs (AMD EPYC).", "RPBE relaxation of a bulk metal in the DFT code (2 atoms): 13 s on 8 vCPUs (AMD EPYC).", "RPBE relaxation of a clean slab, 2 runs (64 atoms): 60 to 320 s each on 16 vCPUs (AMD EPYC 9755, Intel Xeon 6975P-C).", "search for sites and paths on the learned potential PET-OMat-S v1.0.0 (65 atoms): 215 s on 8 vCPUs (AMD EPYC).", "RPBE single points that steer the search in the DFT code, 5 runs (65 atoms): 55 to 165 s each on 16 vCPUs (AMD EPYC, Intel Xeon, Intel Xeon 6975P-C).", "search for sites and paths on the learned potential PET-OMat-S v1.0.0, corrected to the DFT points so far, 3 runs (65 atoms): 76 to 254 s each on 8 vCPUs (AMD EPYC).", "RPBE points that settle a minimum, and its search for lower states, in the DFT code, 2 runs (65 atoms): 162 to 356 s each on 16 vCPUs (AMD EPYC, AMD EPYC 9755).", "RPBE points that settle a saddle, and its search for lower states, in the DFT code (65 atoms): 945 s on 16 vCPUs (Intel Xeon).", "RPBE single point of a clean slab, with the search for lower states, in the DFT code (64 atoms): 334 s on 16 vCPUs (AMD EPYC 9755).", "RPBE states of a free atom in the DFT code (1 atoms): 16 s on 8 vCPUs (AMD EPYC).", "RPBE single points for the adatom's vibrations in the DFT code, 2 runs (65 atoms): 250 to 341 s each on 16 vCPUs (AMD EPYC, Intel Xeon 6975P-C).", "r²SCAN+rVV10 single point of a clean slab, with the search for lower states, in the DFT code (64 atoms): 1,247 s on 16 vCPUs (Intel Xeon).", "r²SCAN+rVV10 states of a free atom in the DFT code (1 atoms): 60 s on 8 vCPUs (AMD EPYC).", "r²SCAN+rVV10 points that settle a minimum, and its search for lower states, in the DFT code, 2 runs (65 atoms): 597 to 807 s each on 16 vCPUs (AMD EPYC, Intel Xeon 6975P-C).", "r²SCAN+rVV10 points that settle a saddle, and its search for lower states, in the DFT code (65 atoms): 1,123 s on 16 vCPUs (Intel Xeon)."]}